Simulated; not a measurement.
{"formula": "CrZr3S8", "space_group": "R-3m", "property": "electric field gradients and quadrupole couplings", "method": {"name": "r²SCAN+rVV10", "program": "dft", "known_error": "In our tests on 74 crystals, none a known magnet or with a U, 83 quadrupole couplings lay typically 10% from the measured ones, but small ones can be far off, and in four salts with nearly degenerate d orbitals Fe's Mössbauer splittings were mostly 1.6 to 3 times too large."}, "notes": ["The gradients are for atoms at rest. Vzz is the tensor's principal value of largest size. A coupling is the size of eQVzz/h, for the isotope's tabulated quadrupole moment Q (Stone, IAEA, INDC(NDS)-0833, 2021). A site's number counts its element's sites in the structure's order.", "The gradients are those of the magnetic state, whose order, uneven filling of the orbitals or slight distortion can give a site a gradient or an asymmetry that the structure's symmetry forbids. Where it makes a site's atoms differ, the largest is given. An NQR line leaves out the hyperfine field of that order, which would split it.", "The remaining notes are on the crystal's structure and ground state.", "Without a U, r²SCAN+rVV10 can turn an insulating sulfide or selenide with moments into a metal, as r²SCAN did GaV₄S₈ in our tests, though most such metals had no gap in HSE06 either.", "r²SCAN+rVV10 can give a metal moments that are too large, or that the real one lacks, and can choose the wrong order."], "caution": "Some of these results are doubtful; see the notes after them.", "structure": {"cell": {"a": 7.206, "c": 17.579}, "sites": [["Cr", "3a", 0, 0, 0], ["Zr", "9e", 0.5, 0, 0], ["S", "6c", 0, 0, 0.2494], ["S", "18h", 0.1591, 0.8409, 0.0802]], "relaxed_in": "r²SCAN+rVV10", "starting_structure": "a guess, made by putting other elements into a known structure and scaling its cell"}, "values": {"sites": {"Cr": {"Vzz_1e21_V_per_m2": -2.55, "asymmetry": 0.01, "isotope": "53Cr", "quadrupole_coupling_size_MHz": 9.27, "highest_NQR_line_MHz": 4.63}, "Zr": {"Vzz_1e21_V_per_m2": 1.55, "asymmetry": 0.08, "isotope": "91Zr", "quadrupole_coupling_size_MHz": 6.62, "highest_NQR_line_MHz": 1.98}, "S1": {"Vzz_1e21_V_per_m2": 0.73, "asymmetry": 0.01, "Vzz_axis": "along c", "isotope": "33S", "quadrupole_coupling_size_MHz": 1.23, "highest_NQR_line_MHz": 0.613}, "S2": {"Vzz_1e21_V_per_m2": 4.15, "asymmetry": 0.18, "Vzz_axis": "towards a neighbouring Cr", "isotope": "33S", "quadrupole_coupling_size_MHz": 6.97, "highest_NQR_line_MHz": 3.5}}}, "ground_state": {"method": "r²SCAN+rVV10", "program": "dft", "energy_above_hull_meV_per_atom": 114, "magnetic_order": "antiferromagnetic", "kind_of_order_is_decided_in_this_method": false}, "notes_on_the_results": {"notes": ["At S1, a coarser mesh of k-points changes the gradient by 7%.", "By Löwdin's projections, S1's p orbital along the axis of Vzz holds 1.52 electrons, and the two across it 1.52 each on average; S2's p orbital along the axis of Vzz holds 1.49 electrons, and the two across it 1.55 each on average. These counts move charge from anions to cations, so they compare only between sites with like neighbours, and to about 0.03 electron. In our tests an imbalance of under 0.2 electron followed the gradient poorly.", "At Cr and Zr, a coarser mesh of k-points may change the gradient by up to a quarter, or by 0.04 × 10²¹ V/m² where it is small.", "The remaining notes are on the crystal's structure and ground state.", "The crystal's relaxation moved far from the starting structure.", "The crystal's relaxation began in space group C2/m with 12 atoms in the primitive cell, and ended within 0.03 Å of the higher symmetry of space group R-3m.", "The magnetic order is undecided, since the lowest states are too close to rank with confidence.", "The ground state's Fermi level lies about 0.3 eV below a gap of about 1.1 eV, with 2 holes between them for every 24 atoms."]}, "run_times": {"this_property": ["r²SCAN+rVV10 single point with electric field gradients, 2 runs (24 atoms, spin-polarised): 70 s (192 k-points) and 73 s (375 k-points) on 16 vCPUs (AMD EPYC).", "r²SCAN+rVV10 single point (24 atoms, 192 k-points, spin-polarised): 64 s on 16 vCPUs (AMD EPYC).", "Together these used 55 vCPU-minutes."]}}